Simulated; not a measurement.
{"defect": "interstitial O", "place": "0.1 Å into the amorphous SiO₂ from interface 2, amorphous Al₂O₃ over amorphous SiO₂", "stack": "amorphous Al₂O₃ on amorphous SiO₂", "series": ["interstitial O in a stack of amorphous Al₂O₃ on amorphous SiO₂, by its depth at interface 2, amorphous Al₂O₃ over amorphous SiO₂"], "model": "The clean cell has 235 atoms and is 11.0 × 11.0 Å in the plane. It repeats 11 Å of amorphous Al₂O₃ and 13 Å of amorphous SiO₂, with no vacuum. The periodic stack has 11 Å of amorphous Al₂O₃ and 13 Å of amorphous SiO₂, with two abrupt interfaces and no hydrogen. Both glasses were melted and quenched together, with walls to keep their cations from mixing, on the learned potential NEP89, and then annealed on the learned potential PET-MAD, while a restraint kept the layers from polarising along the normal. This one was chosen from 8 that r²SCAN relaxed, by their energies, gaps, built-in fields and odd coordinations. r²SCAN aged it by keeping whichever of 140 local disturbances lowered it, and relaxed its atoms and its period at a fixed area. It is one model of many possible local structures.", "method": "Plane-wave PAW DFT in our DFT code, with waves that fade out about a cutoff of 510 eV and end at 561, the one k-point (¼, ¼, ¼) and 0.01 eV of Gaussian smearing. The meta-GGA r²SCAN and the screened hybrid HSE06 each relaxed all the atoms, at a fixed lattice. The learned potential PET-MAD, which knows no charge, relaxed 78 starts near this site and proposed 24 forms. Rough neutral single points, and then the relaxed states' orbitals, suggested which charges could be stable with the Fermi level between about -0.5 and 7.0 eV on HSE06's scale below. No charge past ±4 was tried, nor past ±2 in a cell that differs from the clean one only by an O atom or an added H. r²SCAN relaxed the likeliest forms, and some that were built by rule, with the charge +2, +1, 0, −1 or −2. In each charge that it held, it also relaxed any new form among the lowest two that another learned potential found from those forms and 32 or more distortions. That search had two rounds, whose starts and forms are counted together, repeats included. The second had more and other distortions, and handed up to twice as many forms to r²SCAN. HSE06 relaxed the lowest of them and further starts, with the charge +2, +1, 0, −1 or −2. Each charge's lowest state was then solved again, in every functional, with a free spin and a search for lower electronic states. A charge counts only if it stays at the defect. Its periodic images are removed by this study's own solution of Komsa and Pasquarello's model, with a Gaussian charge and a fitted dipole between layers of calculated permittivity, lined up at the far atoms. As a check, HSE06 relaxed each state again in a cell of twice the area, without that search. A layer's band edges are calculated apart, in the same functional on a k-mesh, and lined up by the potential at its inner atoms. They are the bulk material's, and lack a thin layer's confinement, though a monolayer's are those of the lone sheet. A crystal's have r²SCAN's shift from spin–orbit coupling, which nothing else has, and a glass's lie in the tails of its bands. No energy has vibrations or temperature.", "known_errors": "Against 10 measured levels of dangling bonds at Si and SiC under SiO₂, HSE06 was 0.58 eV off on average (28% of the gap). That failed our check, as it did no better between like cases than predicting no change. On Si its +1/0 levels were on average 0.31 eV too low (28%), and its 0/−1 levels 0.13 eV too high (12%). On SiC those of a C adatom over a second-layer C, which may not be the measured centre, were 2.01 eV too high (62%). Against 46 measured levels of main-group defects in bulk crystals, placed in the middle of such stacks' channels, HSE06 gave a value for 43, and was 0.13 eV off on average (7% of the gap). That missed our marks, but beat predicting no change between like cases. Against 24 measured levels of transition metals placed likewise, HSE06 was 0.18 eV off on average (13% of the gap). That passed our check. Against 9 measured levels in insulators, which are less surely assigned, HSE06 gave a value for 7, and was 0.54 eV off on average (8% of the insulator's calculated gap), mostly too low. That missed our marks, but beat predicting no change between like cases. Against 36 measured valence offsets at insulators, HSE06 was 0.73 eV off on average (36% of their size), mostly too low. That missed our marks, but beat predicting no change between like cases. HSE06's isotropic hyperfine couplings were a median of 22% from 9 measured ones. That missed our marks, but beat predicting no change between like cases. A 4×4 k-mesh moved r²SCAN's formation energies of seven defects by up to 0.03 eV (about 1%) in a stack on Si that is 12 Å wide, and a Si vacancy's by 0.18 eV (about 5%) in one of 11 Å. The search for forms had one round unless the method says two, and it can miss a lower one, above all in a glass. After one round, a harder search put some charge over 0.1 eV lower in r²SCAN in 18 of 70 random defects, by 0.55 eV on average (19% of those formation energies) and up to 1.3. After two, a third round did so in 8 of 50 others, by 0.47 eV on average (23% of those formation energies) and up to 1.0. A state with fewer than two unpaired electrons had our DFT code's light search for lower electronic states, and its standard one lowered none of 180 such states. In 139 defects, VASP's r²SCAN levels on the same structures differed by 0.02 eV on average (0.8% of the first layer's HSE06 gap).", "notes": ["In charge +1 the atoms ended in different forms in HSE06 and r²SCAN, so part of their difference is one of structure.", "In HSE06's charge +1 the atoms that have moved or rebonded reach nearly or right across the cell, so that form may need its own periodic images. ", "The defect may have further levels in its own layer's wider gap, since a charge whose orbital lies in the bands of amorphous Al₂O₃ can't be kept on it here."], "conventions": "Edges, levels and orbitals count from each functional's own valence edge of amorphous Al₂O₃, where that layer comes nearest to the defect. A formation energy has the Fermi level there, and exchanges atoms with O₂ molecules. Atoms keep their numbers in the clean stack. The near atoms' places count from the defect's centre, with z across the layers. Each is at its periodic image nearest that, so a bond may cross the cell's edge. An IAO charge is an atom's charge in our DFT code's intrinsic atomic orbitals. A distortion includes any shift of whole layers against each other, which so small a cell can exaggerate.", "band_edges_eV": {"HSE06": {"amorphous Al₂O₃": {"valence": 0.0, "conduction": 5.44}, "amorphous SiO₂": {"valence": -0.48, "conduction": 6.99}}, "HISS": {"amorphous Al₂O₃": {"valence": 0.0, "conduction": 6.51}, "amorphous SiO₂": {"valence": -0.54, "conduction": 8.0}}, "TASK": {"amorphous Al₂O₃": {"valence": 0.0, "conduction": 6.12}, "amorphous SiO₂": {"valence": -0.61, "conduction": 7.89}}, "r²SCAN": {"amorphous Al₂O₃": {"valence": 0.0, "conduction": 4.37}, "amorphous SiO₂": {"valence": -0.47, "conduction": 5.89}}}, "lowest held charges as the Fermi level rises through the gap of amorphous Al₂O₃": {"HSE06": ["+1", "0", "−2"], "HISS": ["+1", "0", "−2"], "TASK": ["+1", "−2"], "r²SCAN": ["0", "−2"]}, "charge_transition_levels": [{"charges": "+1/0", "eV": {"HSE06": 1.48, "HISS": 2.03, "TASK": 0.85}, "against amorphous Al₂O₃": {"in the gap": ["HSE06", "HISS", "TASK"], "under the valence edge": ["r²SCAN"]}, "in_HSE06": {"both_charges_can_be_the_lowest": true, "mass_weighted_distortion_angstrom_root_u": 7.7, "note": "The two charges differ in their bonds, so the distortion and any relaxation energy include that rebonding, which may have a barrier.", "from the edges of amorphous Al₂O₃, eV": {"over_valence": 1.48, "under_conduction": 3.96}, "from the edges of amorphous SiO₂, eV": {"over_valence": 1.96, "under_conduction": 5.51}, "at the fixed atoms of charge +1": {"vertical_level_eV": 3.92, "relaxation_energy_eV": 2.44}}}, {"charges": "0/−1", "eV": {"HSE06": 1.93, "HISS": 2.76, "TASK": 0.61, "r²SCAN": 0.75}, "against amorphous Al₂O₃": {"in the gap": ["HSE06", "HISS", "TASK", "r²SCAN"]}, "in_HSE06": {"both_charges_can_be_the_lowest": false, "mass_weighted_distortion_angstrom_root_u": 10.8, "note": "The two charges differ in their bonds, so the distortion and any relaxation energy include that rebonding, which may have a barrier.", "from the edges of amorphous Al₂O₃, eV": {"over_valence": 1.93, "under_conduction": 3.51}, "from the edges of amorphous SiO₂, eV": {"over_valence": 2.41, "under_conduction": 5.06}, "eV in a cell of twice the area": 1.88}}, {"charges": "0/−2", "eV": {"HSE06": 1.58, "HISS": 2.22, "TASK": 0.52, "r²SCAN": 0.67}, "against amorphous Al₂O₃": {"in the gap": ["HSE06", "HISS", "TASK", "r²SCAN"]}, "in_HSE06": {"both_charges_can_be_the_lowest": true, "mass_weighted_distortion_angstrom_root_u": 10.1, "note": "The two charges differ in their bonds, so the distortion and any relaxation energy include that rebonding, which may have a barrier.", "from the edges of amorphous Al₂O₃, eV": {"over_valence": 1.58, "under_conduction": 3.85}, "from the edges of amorphous SiO₂, eV": {"over_valence": 2.07, "under_conduction": 5.41}, "eV in a cell of twice the area": 1.53}}, {"charges": "−1/−2", "eV": {"HSE06": 1.24, "HISS": 1.67, "TASK": 0.43, "r²SCAN": 0.6}, "against amorphous Al₂O₃": {"in the gap": ["HSE06", "HISS", "TASK", "r²SCAN"]}, "in_HSE06": {"both_charges_can_be_the_lowest": false, "mass_weighted_distortion_angstrom_root_u": 4.2, "from the edges of amorphous Al₂O₃, eV": {"over_valence": 1.24, "under_conduction": 4.2}, "from the edges of amorphous SiO₂, eV": {"over_valence": 1.72, "under_conduction": 5.76}, "at the fixed atoms of charge −1": {"vertical_level_eV": 3.02, "relaxation_energy_eV": 1.79}, "at the fixed atoms of charge −2": {"vertical_level_eV": 0.27, "relaxation_energy_eV": 0.96}, "eV in a cell of twice the area": 1.18}}], "U = E(q+1) + E(q−1) − 2E(q), in eV, by q": {"0": {"HSE06": 0.45, "HISS": 0.73, "TASK": -0.23}, "−1": {"HSE06": -0.7, "HISS": -1.09, "TASK": -0.18, "r²SCAN": -0.14}}, "charge_states": [{"charge": "+1", "formation_energy_eV": {"HSE06": -0.65, "HISS": -1.22}, "in_HSE06": {"net_spin_moment_mu_B": 1, "atoms": [{"atom": "O236", "bonds_angstrom": {"O99": 1.3, "Al48": 1.863}, "bond_angles_degrees": [114.8], "iao_charge": -0.23}, {"atom": "O99", "bonds_angstrom": {"O236": 1.3, "Al3": 2.124}, "bond_angles_degrees": [120.5], "iao_charge": -0.15, "iao_charge_in_the_clean_stack": -0.92}, {"atom": "Al5", "bonds_angstrom": {"O87": 1.764, "O79": 1.773, "O89": 1.814, "O100": 1.828}, "bond_angles_degrees": [104.5, 106.6, 108.3, 108.3, 108.4, 120.0], "iao_charge": 1.36, "iao_charge_in_the_clean_stack": 1.37}, {"atom": "Al37", "bonds_angstrom": {"O101": 1.676, "O221": 1.763, "O100": 1.804, "O197": 1.841}, "bond_angles_degrees": [86.8, 95.8, 104.0, 114.0, 124.1, 124.7], "iao_charge": 1.39, "iao_charge_in_the_clean_stack": 1.35}, {"atom": "Al48", "bonds_angstrom": {"O91": 1.692, "O90": 1.728, "O67": 1.779, "O236": 1.863}, "bond_angles_degrees": [91.9, 103.6, 104.3, 110.3, 119.3, 124.4], "iao_charge": 1.41, "iao_charge_in_the_clean_stack": 1.41}, {"atom": "O227", "bonds_angstrom": {"Al24": 1.797, "Al35": 1.822, "Al12": 1.857}, "bond_angles_degrees": [91.8, 126.4, 131.9], "iao_charge": -0.9, "iao_charge_in_the_clean_stack": -0.91}], "new_bonds_angstrom": {"Al3–O74": 1.9, "Al5–O89": 1.81, "Al12–O227": 1.86, "Al48–O236": 1.86, "Al51–O234": 2.12, "O99–O236": 1.3}, "broken_bonds_angstrom": {"Al5–O99": 3.04, "Al37–O99": 3.14, "Al48–O227": 2.77}, "largest_move_of_a_host_atom_angstrom": {"within 5 Å": 1.07, "beyond": 0.59}, "hirshfeld_spins": {"O99": 0.55, "O236": 0.39}, "hyperfine_couplings_MHz": [{"atom": "O99", "isotope": "O-17", "isotropic": -55.6, "principal_values": [-262.1, 45.9, 49.3]}, {"atom": "O236", "isotope": "O-17", "isotropic": -43.1, "principal_values": [-191.6, 29.5, 32.9]}, {"atom": "Al48", "isotope": "Al-27", "isotropic": -12.1, "principal_values": [-13.5, -12.5, -10.3]}, {"atom": "O93", "isotope": "O-17", "isotropic": -3.0, "principal_values": [-6.8, -1.2, -1.1]}], "localised_orbitals": [{"eV": 2.64, "spin": "down", "filling": 0.0, "share_on_the_near_atoms": 0.97, "largest_shares": {"O99": 0.53, "O236": 0.38}}], "included_correction_for_periodic_images_eV": 0.11, "near_atoms_angstrom": {"O236": [-0.03, -0.04, 0.2], "O99": [-0.81, -1.0, 0.59], "Al48": [-0.81, 1.66, 0.22], "Al24": [2.42, -0.08, 0.37], "O227": [1.87, 1.55, 0.89], "O90": [-2.4, 0.99, 0.32], "O228": [2.13, -1.29, -0.84], "O67": [-0.5, 2.26, 1.86], "O79": [2.07, -0.96, 1.92], "O91": [-0.49, 2.86, -0.92], "Al3": [-2.87, -0.63, 0.96], "O220": [-0.66, -0.16, -3.1], "Al35": [1.1, 1.97, 2.49], "O100": [0.94, -3.21, 0.45], "Si153": [1.91, -2.84, -0.9], "Al5": [1.31, -2.55, 2.11], "O190": [-3.28, -1.73, -0.27], "O87": [0.0, -2.27, 3.27], "Al37": [-0.6, -4.09, 0.1], "Al12": [2.67, 3.22, 0.77], "O101": [-1.53, -3.84, -1.27], "O221": [-1.21, -4.05, 1.76], "O197": [-0.18, 5.14, 0.41], "O89": [2.55, -3.62, 2.89]}}, "higher_forms_without_the_electronic_search": {"HSE06": [{"eV_higher": 1.62, "net_spin_moment_mu_B": 1, "new_bonds_angstrom": {"Al3–O74": 1.99, "Al12–O236": 1.71, "Al37–O190": 2.13, "Al48–O202": 2.06, "O91–O202": 1.34, "Si155–O236": 1.59}, "broken_bonds_angstrom": {"Al12–O202": 4.31, "Al37–O197": 3.29, "Si155–O202": 2.73}}, {"eV_higher": 1.75, "net_spin_moment_mu_B": 1, "new_bonds_angstrom": {"Al3–O74": 2.04, "Al12–O236": 1.85, "Al37–O190": 2.09, "Si155–O236": 1.86, "O202–O236": 1.33}, "broken_bonds_angstrom": {"Al37–O197": 3.18, "Si155–O202": 2.9}}], "r²SCAN": [{"eV_higher": 0.09, "net_spin_moment_mu_B": 1, "new_bonds_angstrom": {"Al3–O74": 2.0, "Al12–O236": 1.71, "Al37–O190": 2.04, "Al48–O202": 1.89, "O91–O202": 1.36, "Si155–O236": 1.6}, "broken_bonds_angstrom": {"Al12–O202": 3.9, "Al37–O197": 3.31, "Al48–O91": 2.66, "O91–Si155": 2.55}}]}}, {"charge": "0", "formation_energy_eV": {"HSE06": 0.83, "HISS": 0.81, "r²SCAN": 0.69}, "in_HSE06": {"net_spin_moment_mu_B": 0, "atoms": [{"atom": "O236", "bonds_angstrom": {"O99": 1.459, "Al48": 1.8}, "bond_angles_degrees": [101.2], "iao_charge": -0.47}, {"atom": "Al37", "bonds_angstrom": {"O101": 1.673, "O221": 1.76, "O100": 1.796, "O197": 1.823}, "bond_angles_degrees": [87.3, 96.0, 109.7, 114.0, 117.8, 127.3], "iao_charge": 1.39, "iao_charge_in_the_clean_stack": 1.35}, {"atom": "O99", "bonds_angstrom": {"O236": 1.459, "Al5": 1.793, "Al3": 2.002}, "bond_angles_degrees": [100.3, 117.5, 141.5], "iao_charge": -0.47, "iao_charge_in_the_clean_stack": -0.92}, {"atom": "Al48", "bonds_angstrom": {"O91": 1.709, "O90": 1.744, "O67": 1.799, "O236": 1.8}, "bond_angles_degrees": [95.1, 101.7, 108.6, 109.3, 116.4, 123.3], "iao_charge": 1.41, "iao_charge_in_the_clean_stack": 1.41}, {"atom": "O227", "bonds_angstrom": {"Al24": 1.781, "Al35": 1.81, "Al12": 1.869}, "bond_angles_degrees": [91.6, 120.9, 136.8], "iao_charge": -0.9, "iao_charge_in_the_clean_stack": -0.91}], "new_bonds_angstrom": {"Al3–O74": 1.96, "Al12–O227": 1.87, "Al48–O236": 1.8, "Al51–O234": 2.26, "O99–O236": 1.46}, "broken_bonds_angstrom": {"Al37–O99": 3.43, "Al48–O227": 2.74}, "largest_move_of_a_host_atom_angstrom": {"within 5 Å": 1.17, "beyond": 0.63}, "localised_orbitals": [{"eV": -0.09, "spin": "both", "filling": 1.0, "share_on_the_near_atoms": 0.77, "largest_shares": {"O236": 0.37, "O99": 0.26}}, {"eV": 6.44, "spin": "both", "filling": 0.0, "share_on_the_near_atoms": 0.53, "largest_shares": {"O236": 0.2, "O99": 0.18}}], "included_correction_for_periodic_images_eV": 0.0, "near_atoms_angstrom": {"O236": [0.0, 0.0, 0.0], "O99": [-0.75, -0.77, 0.99], "Al48": [-0.74, 1.63, 0.18], "Al24": [2.43, 0.06, 0.28], "Al5": [0.56, -1.76, 1.69], "O90": [-2.38, 1.04, 0.28], "O227": [1.92, 1.68, 0.81], "O228": [2.23, -1.24, -0.86], "O79": [1.99, -0.77, 1.85], "O67": [-0.47, 2.23, 1.85], "Al3": [-2.75, -0.59, 0.97], "O91": [-0.46, 2.91, -0.92], "O100": [0.75, -2.99, 0.36], "O220": [-0.64, -0.17, -3.15], "Al35": [1.15, 1.93, 2.43], "Si153": [1.87, -2.76, -0.89], "O190": [-3.16, -1.67, -0.29], "Al37": [-0.66, -4.08, 0.1], "O101": [-1.56, -3.88, -1.29], "Al12": [2.65, 3.4, 0.84], "O221": [-1.24, -4.02, 1.76], "O197": [-0.16, 5.19, 0.42]}}, "change of HSE06's formation energy in a cell of twice the area, eV": 0.05, "higher_forms_without_the_electronic_search": {"r²SCAN": [{"eV_higher": 0.16, "net_spin_moment_mu_B": 0, "new_bonds_angstrom": {"Al3–O74": 2.07, "Al12–O227": 2.04, "Al24–O236": 1.82, "Al35–O59": 2.0, "Al48–O236": 1.84, "O227–O236": 1.51}, "broken_bonds_angstrom": {"Al37–O197": 2.9, "Al48–O227": 2.68}}, {"eV_higher": 0.29, "net_spin_moment_mu_B": 0, "new_bonds_angstrom": {"Al5–O89": 1.86, "Al12–O227": 1.84, "Al24–O236": 1.98, "Al48–O236": 1.79, "Al51–O234": 2.08, "O99–O236": 1.47}, "broken_bonds_angstrom": {"Al5–O99": 2.74, "Al37–O99": 2.99, "Al48–O227": 2.6}}, {"eV_higher": 0.51, "net_spin_moment_mu_B": 0, "new_bonds_angstrom": {"Al12–O236": 2.0, "Al24–O236": 1.87, "O102–O236": 1.53}}, {"eV_higher": 0.71, "net_spin_moment_mu_B": 0, "new_bonds_angstrom": {"Al12–O236": 2.06, "Al16–O123": 2.05, "Al24–O236": 1.8, "Al27–O67": 1.87, "Al35–O59": 1.94, "Al41–O92": 1.91, "O227–O236": 1.47}, "broken_bonds_angstrom": {"Al24–O227": 2.49, "Al41–O67": 2.59}}, {"eV_higher": 0.74, "net_spin_moment_mu_B": 0, "new_bonds_angstrom": {"Al12–O236": 1.86, "Si155–O236": 1.68, "O202–O236": 1.53}, "broken_bonds_angstrom": {"Si155–O202": 2.82}}, {"eV_higher": 1.2, "net_spin_moment_mu_B": 0, "new_bonds_angstrom": {"Al16–O123": 2.09, "Al24–O236": 1.89, "Al27–O67": 2.16, "Al35–O59": 1.94, "Al48–O236": 1.78, "O227–O236": 1.52}}]}}, {"charge": "−1", "formation_energy_eV": {"HSE06": 2.76, "HISS": 3.57, "r²SCAN": 1.43}, "in_HSE06": {"net_spin_moment_mu_B": 1, "atoms": [{"atom": "O236", "bonds_angstrom": {"Al48": 1.758, "Al24": 1.832, "Al5": 1.843}, "bond_angles_degrees": [91.7, 121.1, 130.1], "iao_charge": -0.92}, {"atom": "O102", "bonds_angstrom": {"Si142": 1.645, "Al24": 1.845}, "bond_angles_degrees": [131.8], "iao_charge": -0.63, "iao_charge_in_the_clean_stack": -0.93}, {"atom": "O228", "bonds_angstrom": {"Si153": 1.635, "Al24": 1.84}, "bond_angles_degrees": [129.7], "iao_charge": -0.71, "iao_charge_in_the_clean_stack": -0.93}, {"atom": "Al37", "bonds_angstrom": {"O101": 1.698, "O221": 1.753, "O99": 1.798, "O100": 1.814}, "bond_angles_degrees": [86.6, 87.5, 103.1, 116.9, 117.2, 133.1], "iao_charge": 1.39, "iao_charge_in_the_clean_stack": 1.35}, {"atom": "O197", "bonds_angstrom": {"Si155": 1.639, "Al27": 1.739}, "bond_angles_degrees": [158.9], "iao_charge": -0.93, "iao_charge_in_the_clean_stack": -0.89}, {"atom": "Al48", "bonds_angstrom": {"O91": 1.724, "O236": 1.758, "O90": 1.77, "O67": 1.814}, "bond_angles_degrees": [101.4, 102.0, 103.1, 105.9, 118.8, 122.6], "iao_charge": 1.39, "iao_charge_in_the_clean_stack": 1.41}, {"atom": "O227", "bonds_angstrom": {"Al24": 1.763, "Al35": 1.811, "Al12": 1.838}, "bond_angles_degrees": [92.9, 115.7, 151.3], "iao_charge": -0.91, "iao_charge_in_the_clean_stack": -0.91}], "new_bonds_angstrom": {"Al3–O74": 2.02, "Al5–O236": 1.84, "Al12–O227": 1.84, "Al14–O99": 2.09, "Al24–O236": 1.83, "Al30–O72": 2.16, "Al48–O236": 1.76, "Al51–O234": 2.1}, "broken_bonds_angstrom": {"Al37–O197": 2.73, "Al48–O227": 2.9}, "largest_move_of_a_host_atom_angstrom": {"within 5 Å": 1.4, "beyond": 0.72}, "hirshfeld_spins": {"O102": 0.51, "O228": 0.39}, "hyperfine_couplings_MHz": [{"atom": "O228", "isotope": "O-17", "isotropic": -85.6, "principal_values": [-222.6, -17.3, -16.9]}, {"atom": "O102", "isotope": "O-17", "isotropic": -41.2, "principal_values": [-221.5, 48.6, 49.4]}, {"atom": "Si142", "isotope": "Si-29", "isotropic": 19.9, "principal_values": [18.4, 20.3, 21.2]}, {"atom": "Si153", "isotope": "Si-29", "isotropic": 3.7, "principal_values": [6.2, 6.6]}], "localised_orbitals": [{"eV": 1.91, "spin": "down", "filling": 0.0, "share_on_the_near_atoms": 0.44, "largest_shares": {"O102": 0.49, "O228": 0.37}}], "included_correction_for_periodic_images_eV": 0.07, "near_atoms_angstrom": {"O236": [0.33, -0.02, 0.28], "Al48": [-0.64, 1.45, 0.23], "Al5": [0.31, -1.42, 1.48], "Al24": [2.16, 0.05, 0.31], "O90": [-2.28, 0.81, 0.41], "O99": [-1.43, -1.9, 0.97], "O228": [2.3, -1.28], "O79": [2.0, -0.84, 1.88], "O91": [-0.35, 2.71, -0.9], "O67": [-0.36, 2.17, 1.87], "O227": [2.17, 0.92], "O100": [0.77, -2.9, 0.34], "Al3": [-2.93, -0.8, 0.98], "O220": [-0.69, -0.08, -3.13], "Al35": [1.27, 1.97, 2.48], "Si153": [1.89, -2.86, -0.86], "Al37": [-3.48, 0.25], "O102": [3.93, -0.03, -0.19], "O190": [-3.64, -1.59, -0.4], "Si155": [0.44, 4.12, -0.82], "O101": [-1.55, -3.85, -1.29], "Al12": [2.74, 3.45, 0.85], "O221": [-1.21, -4.16, 1.85], "Si142": [4.66, 0.03, -1.66], "O197": [-0.09, 4.95, 0.49], "Al27": [-0.64, 5.24, 2.12]}}, "change of HSE06's formation energy in a cell of twice the area, eV": 0.0, "higher_forms_without_the_electronic_search": {"r²SCAN": [{"eV_higher": 0.17, "net_spin_moment_mu_B": 1, "new_bonds_angstrom": {"Al3–O74": 2.06, "Al12–O236": 1.87, "Al24–O236": 1.85, "Al35–O236": 1.8, "Al51–O234": 2.11}, "broken_bonds_angstrom": {"Al35–O227": 3.16, "Al37–O197": 2.71}}, {"eV_higher": 0.71, "net_spin_moment_mu_B": 1, "new_bonds_angstrom": {"Al12–O236": 1.83, "Al24–O236": 1.84}}]}}, {"charge": "−2", "formation_energy_eV": {"HSE06": 4.0, "HISS": 5.25, "r²SCAN": 2.04}, "in_HSE06": {"net_spin_moment_mu_B": 0, "atoms": [{"atom": "O236", "bonds_angstrom": {"Al48": 1.741, "Al5": 1.809, "Al24": 1.922}, "bond_angles_degrees": [92.1, 121.1, 131.4], "iao_charge": -0.92}, {"atom": "Al37", "bonds_angstrom": {"O101": 1.702, "O221": 1.761, "O100": 1.793, "O99": 1.796}, "bond_angles_degrees": [86.3, 88.2, 102.8, 117.4, 118.4, 131.6], "iao_charge": 1.39, "iao_charge_in_the_clean_stack": 1.35}, {"atom": "O197", "bonds_angstrom": {"Si155": 1.637, "Al27": 1.73}, "bond_angles_degrees": [160.7], "iao_charge": -0.94, "iao_charge_in_the_clean_stack": -0.89}, {"atom": "Al48", "bonds_angstrom": {"O91": 1.728, "O236": 1.741, "O90": 1.78, "O67": 1.825}, "bond_angles_degrees": [99.6, 102.8, 105.4, 106.5, 116.4, 123.3], "iao_charge": 1.38, "iao_charge_in_the_clean_stack": 1.41}, {"atom": "O227", "bonds_angstrom": {"Al35": 1.771, "Al12": 1.815, "Al24": 1.826}, "bond_angles_degrees": [94.4, 120.5, 143.3], "iao_charge": -0.91, "iao_charge_in_the_clean_stack": -0.91}], "new_bonds_angstrom": {"Al3–O74": 1.98, "Al5–O236": 1.81, "Al12–O227": 1.81, "Al14–O99": 2.04, "Al24–O236": 1.92, "Al30–O72": 2.13, "Al48–O236": 1.74, "Al51–O234": 2.1}, "broken_bonds_angstrom": {"Al37–O197": 2.77, "Al48–O227": 2.77}, "largest_move_of_a_host_atom_angstrom": {"within 5 Å": 1.33, "beyond": 0.62}, "included_correction_for_periodic_images_eV": 0.55, "near_atoms_angstrom": {"O236": [0.36, -0.04, 0.28], "Al48": [-0.59, 1.42, 0.25], "Al5": [0.36, -1.44, 1.43], "Al24": [2.28, 0.02, 0.25], "O90": [-2.25, 0.81, 0.4], "O99": [-1.42, -1.9, 0.98], "O228": [2.31, -1.33, -0.96], "O227": [2.08, 1.71, 0.93], "O91": [-0.34, 2.68, -0.91], "O79": [2.05, -0.86, 1.86], "O67": [-0.38, 2.17, 1.89], "O100": [0.76, -2.94, 0.33], "Al3": [-2.91, -0.8, 0.99], "O220": [-0.72, -0.26, -3.15], "Al35": [1.25, 1.96, 2.48], "Si153": [1.88, -2.83, -0.89], "Al37": [-3.47, 0.23], "O190": [-3.62, -0.34], "Si155": [0.45, 4.09, -0.82], "O101": [-1.59, -3.83, -1.3], "Al12": [2.73, 3.4, 0.85], "O221": [-1.23, -4.18, 1.82], "O197": [-0.1, 4.9, 0.5], "Al27": [-0.64, 5.23, 2.11]}}, "change of HSE06's formation energy in a cell of twice the area, eV": -0.05}], "to_add_to_HSE06's_formation_energies_eV": {"with O from amorphous SiO₂ that is in equilibrium with the element Si": 4.29}, "HSE06's levels beyond that range, without the electronic search, eV": {"+2/+1": -2.75}, "charges_tried_and_not_held": {"r²SCAN": {"+2": "a hole lay in the stack's own filled states, wholly or in part"}}, "agreement_of_the_functionals": {"formation_energies_of_one_sign": "3 of 4"}, "run_times": ["r²SCAN relaxation in our DFT code, 36 runs (235 to 236 atoms): 40 to 716 s each on 16 vCPUs (AMD EPYC, AMD EPYC 9755, Intel Xeon, Intel Xeon 6975P-C, Intel Xeon Platinum 8124M).", "search of the defect's forms with the learned potential PET-MAD, 2 runs (236 atoms): 296 to 610 s each on 16 vCPUs (AMD EPYC, Intel Xeon).", "r²SCAN single point with a search for lower states in our DFT code, 5 runs (235 to 236 atoms): 67 to 414 s each on 16 vCPUs (AMD EPYC, Intel Xeon).", "r²SCAN rough single points on the proposed forms in our DFT code, 6 runs (236 atoms): 67 to 323 s each on 16 vCPUs (AMD EPYC, Intel Xeon).", "relaxations with a learned potential, and not DFT, 8 runs (236 atoms): 8 to 21 s each on one shared H100.", "HSE06 relaxation in our DFT code, 2 runs (235 to 470 atoms): 16 to 18 s each on one H200.", "HSE06 single point with a search for lower states in our DFT code (235 atoms): 25 s on one H200.", "HSE06 relaxation in our DFT code, 9 runs (236 atoms): 288 to 4,186 s each on 16 vCPUs (AMD EPYC, Intel Xeon, Intel Xeon Platinum 8488C).", "HSE06 single point with a search for lower states in our DFT code, 4 runs (236 atoms): 702 to 1,384 s each on 16 vCPUs (AMD EPYC, Intel Xeon).", "HISS single point with a search for lower states in our DFT code, 4 runs (236 atoms): 37 to 43 s each on one H100.", "HISS single point with a search for lower states in our DFT code (235 atoms): 36 s on one H200.", "TASK single point with a search for lower states in our DFT code, 4 runs (236 atoms): 10 to 12 s each on one H100.", "TASK single point with a search for lower states in our DFT code (235 atoms): 71 s on 16 vCPUs (AMD EPYC).", "HSE06 single point with a search for lower states in our DFT code, 4 runs (236 atoms): 25 to 143 s each on one H100.", "r²SCAN relaxation in our DFT code (235 atoms): 13 s on one H100.", "HSE06 relaxation in our DFT code, 4 runs (471 atoms): 34 to 81 s each on one H100."]}